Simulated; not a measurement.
{"formula": "ZrCuAg", "space_group": "P-6m2", "property": "optical response and colour of a metal", "method": {"name": "r²SCAN", "program": "dft", "known_error": "In our tests on 21 metals, its reflectance near 633 nm missed the measured one by 4 percentage points in the median, but by 19 to 28 in copper, TiN and AuAl₂, and in an earlier test by 38 in VN."}, "notes": ["The spectrum is that of independent particles, without local fields or spin–orbit coupling. The free electrons' damping isn't calculated, but taken as 0.1 eV. The transitions between bands are smeared by 0.1 eV, and their lifetimes, which would smooth peaks and dips, are left out.", "A reflectance is a flat surface's at normal incidence, and the colour is that of its mirror reflection in daylight. They and ε are means over polarisations. The film is free-standing and has that mean ε, and the sunlight is AM1.5G. The sphere is far smaller than the wavelength, and a value for a range is a mean over photon energy.", "r²SCAN puts the filled d bands of Cu and Ag too high, so any transitions from them begin too low, in a true metal by some tenths of an eV.", "The lowest plasmon is taken as the first energy at which ε₁ rises through zero with an ε₂ under 2, or under 5 if that zero is sharp. The strongest peak of energy loss can lie far higher. Over 8 eV ε₁ often grazes zero, so the plasmon can be many eV wide, and another zero could have counted. Its energy hasn't been tested against measurement."], "structure": {"cell": {"a": 4.533, "c": 2.847}, "sites": [["Zr", "1a", 0, 0, 0], ["Cu", "1d", "1/3", "2/3", 0.5], ["Ag", "1f", "2/3", "1/3", 0.5]], "relaxed_in": "r²SCAN", "starting_structure": "a calculated one from the Alexandria database"}, "values": {"unscreened_plasma_energy_of_free_electrons_eV": 4.99, "least_unscreened_plasma_energy_over_polarisations_eV": 4.6, "polarisation_of_plasmon_and_onset": "along c", "lowest_plasmon_eV": 12.28, "interband_onset_eV": null, "reflectance_percent": {"450 nm": 60, "550 nm": 61, "633 nm": 64, "650 nm": 63}, "permittivity_at_633_nm": {"ε1": -12, "ε2": 32}, "interband_ε2": {"0.5 eV": 36, "0.75 eV": 31, "1 eV": 31, "1.25 eV": 27, "1.5 eV": 39, "2 eV": 29, "3 eV": 10, "5 eV": 5.5}, "plasmonic_quality_−ε1/ε2_at_633_nm": 0.38, "colour_CIELAB": {"L*": 83, "a*": 1, "b*": 2, "C*": 2}, "sunlight_absorbed_by_an_opaque_piece_percent": 37, "daylight_through_a_10_nm_film_percent": 18, "width_of_hyperbolic_range_eV": 0.0, "absorption_of_a_small_sphere_in_water_um2_per_um3": {"400 to 700 nm": 15, "700 to 1350 nm": 4.5}, "mean_interband_ε2_from_800_to_2500_nm": 32}, "ground_state": {"method": "r²SCAN", "program": "dft", "energy_above_hull_meV_per_atom": 81, "magnetic_order": "none"}, "notes_on_the_results": {"notes": ["The free electrons' plasma energy is 4.99 eV (4.6 across c and 5.7 along c). The plasmon is given for light polarised along c, where the crystal conducts best. That polarisation's ε₁ first rises through zero at 0.88 eV, but with an ε₂ of 29 that is too damped to count as a plasmon. The lowest zero that is sharp, or has little loss, is the plasmon at 12.28 eV.", "Up to 8 eV, the mean ε₂ of the transitions between bands has local peaks of 41 at 1.6 eV, 8.4 at 4.2 eV, 7.0 at 5.6 eV and 6.4 at 6.8 eV. For light polarised along c, the ε₂ of the transitions between bands is already over 1 at 0.3 eV, the lowest energy that is looked at, so no onset is given. A clear window, in which it stays under 1 just above the plasmon, is looked for only where the plasmon lies under 5 eV.", "At 633 nm, by axis, ε is −3.9 + 20i across c and −28 + 56i along c. Depending on the polarisation, it reflects 58% across c and 77% along c, a contrast of 19 points.", "The absorption of a small sphere of it in water has no strong, clear peak between 0.5 and 5 eV, but rises to 77 μm² per μm³ by 5 eV. The sphere's plasmon needs ε₁ near −3.5 and a small ε₂.", "From 5.01 eV to 5.93 eV, ε₁ is negative for one polarisation and positive for another, and that is the widest of several such stretches. But to count as hyperbolic it has to be larger in size than ε₂ in both, and no such range is 0.05 eV wide. Within that stretch it comes nearest at 5.37 eV, where ε is 1.5 + 5.7i across c and −1.5 + 5.8i along c."]}, "run_times": {"this_property": ["r²SCAN single point with independent-particle optics (3 atoms, 1,500 k-points, 47 bands, k·p interpolation between the k-points): 35 s on 4 vCPUs (AMD EPYC)."]}}